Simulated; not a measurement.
{"formula": "YPd8Au2", "space_group": "C2/m", "property": "Mössbauer parameters", "of": {"nucleus": "197Au"}, "method": {"name": "r²SCAN", "program": "dft", "known_error": "Those of linear gold(I) were 11 to 38% too small, and those of square-planar gold(III) up to 1.9 mm/s off, most of all where the measured one is near zero."}, "notes": ["Spin–orbit coupling is left out, which can move the gradients at and beside Au. In our tests it moved some heavy elements' by next to nothing, and Bi's in Bi₂Se₃ by over half."], "values": {"sites": {"Au": {"isomer_shift_mm_per_s": null, "quadrupole_splitting_mm_per_s": -0.12, "Vzz_1e21_V_per_m2": -1.09, "asymmetry": 0.58, "Vzz_axis": "towards a neighbouring Pd"}}}, "structure": {"cell": {"a": 14.381, "b": 4.056, "c": 6.349, "beta": 105.64}, "sites": [["Y", "2a", 0, 0, 0], ["Pd", "4i", 0.0907, 0, 0.4603], ["Pd", "4i", 0.1831, 0, 0.9102], ["Pd", "4i", 0.3626, 0, 0.8139], ["Pd", "4i", 0.4536, 0, 0.2767], ["Au", "4i", 0.2729, 0, 0.3597]], "relaxed_in": "r²SCAN", "starting_structure": "a calculated one from the Alexandria database"}, "ground_state": {"method": "r²SCAN", "program": "dft", "energy_above_hull_meV_per_atom": 12, "magnetic_order": "none"}, "notes_on_the_results": {"notes": ["The parameters are for atoms at rest. Velocities are for the γ ray of 77.3 keV. The splitting has the sign of eQVzz, for the ground level's tabulated quadrupole moment Q of +547 mb (Stone, IAEA, INDC(NDS)-0833, 2021).", "At Au the isomer shift comes out as +0.85 mm/s.", "At Au, a coarser mesh of k-points changes the quadrupole splitting by 0.01 mm/s.", "By Löwdin's projections in the DFT code, Au's d orbitals hold 9.73 electrons, and dxy + dx²−y² − (dxz + dyz)/2 − dz² is +0.01, with z along the axis of Vzz. These counts move charge from anions to cations, so they compare only between sites with like neighbours, and to about 0.03 electron. A positive imbalance makes Vzz more positive, but uneven p orbitals, which aren't counted, often outweigh it.", "The isomer shift is against a source in Pt, from the density at the nucleus by a straight line that is fitted to the measured shifts of 12 sites. It misses those by nearly a fifth of their range, so the shift isn't given as a value."]}, "run_times": {"this_property": ["r²SCAN single point with electric field gradients (11 atoms, 1,152 k-points): 30 s on 16 vCPUs (Intel Xeon).", "r²SCAN single point with electric field gradients on a coarser k-mesh as a check (11 atoms, 540 k-points): 61 s on 4 vCPUs (Intel Xeon).", "r²SCAN single point (11 atoms, 540 k-points): 27 s on 16 vCPUs (AMD EPYC).", "Together these used 19 vCPU-minutes."]}}